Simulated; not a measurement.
{"formula": "Ca4In3Ge", "space_group": "Pmm2", "property": "relaxed structure and formation energy", "method": {"name": "r²SCAN", "program": "dft", "known_error": "On alloys and other crystals with few anions or none in our tests, it missed measured formation enthalpies by 0.05 eV per atom and volumes by 1.5% on average. Its competing phases and elements may have used any of our builds. Put on one zero, their energies agreed within 0.13 meV per atom in nine of ten, but about one magnetic run in fifty ended in another state."}, "notes": ["A learned potential took the relaxation's first steps, and DFT finished it. No distortion of lower symmetry was looked for, except any that an order of spins or orbitals brings, so the crystal may be unstable against one.", "The hull is built from a list of measured and predicted phases of these elements, in the same method. Most of those were relaxed by a learned potential and then loosely by DFT, which in a few left the potential's cell as it was.", "The states at the Fermi level are averaged over about 0.1 eV.", "A label such as Ca1 counts that element's sites, in the structure's order.", "The formation energy is relative to fcc Ca, tetragonal In and diamond Ge.", "Our list of phases has no other structure of this formula, so none was compared."], "structure": {"cell": {"a": 4.526, "b": 4.446, "c": 11.651}, "sites": [["Ca", "1a", 0, 0, 0], ["Ca", "1b", 0, 0.5, 0.4918], ["Ca", "1c", 0.5, 0, 0.2683], ["Ca", "1d", 0.5, 0.5, 0.7922], ["In", "1a", 0, 0, 0.7169], ["In", "1b", 0, 0.5, 0.2069], ["In", "1c", 0.5, 0, 0.5592], ["Ge", "1d", 0.5, 0.5, 0.0618]], "relaxed_in": "r²SCAN", "before_relaxation": {"source": "a guess, made by putting other elements into a known structure and scaling its cell", "space_group": "Pmm2", "cell": {"a": 4.342, "b": 4.657, "c": 11.673}, "sites": [["Ca", "1a", 0, 0, 0], ["Ca", "1b", 0, 0.5, 0.4968], ["Ca", "1c", 0.5, 0, 0.2785], ["Ca", "1d", 0.5, 0.5, 0.7848], ["In", "1a", 0, 0, 0.7106], ["In", "1b", 0, 0.5, 0.2085], ["In", "1c", 0.5, 0, 0.569], ["Ge", "1d", 0.5, 0.5, 0.068]]}}, "values": {"formation_energy_eV_per_atom": -0.593, "energy_above_hull_meV_per_atom": 48, "cohesive_energy_eV_per_atom": 3.02, "band_gap_eV": 0.0, "states_at_fermi_level_per_eV_per_atom": 0.48, "unenhanced_sommerfeld_coefficient_mJ_per_K2_per_mol_of_atoms": 1.13, "density_g_per_cm3": 4.09, "volume_Å3_per_atom": 29.3, "magnetic_order": "none", "dimensions_of_bonding": 3, "is_polar": true, "nearest_neighbours_Å": {"In–Ge": 2.82, "In–In": 2.92, "Ca–Ge": 3.14, "Ca–In": 3.25}, "neighbours": {"Ca1": "4 Ge at 3.25 Å, 3 In (2 at 3.28 and 1 at 3.30 Å) and 6 Ca (2 at 3.86 and 4 at 3.99 Å)", "Ca2": "7 In (4 at 3.27, 1 at 3.32 and 2 at 3.44 Å) and 6 Ca (4 at 4.10 and 2 at 4.17 Å)", "Ca3": "5 In (4 at 3.25 and 1 at 3.39 Å), 2 Ge at 3.28 Å and 6 Ca (2 at 3.86 and 4 at 4.10 Å)", "Ca4": "1 Ge at 3.14 Å, 6 In (4 at 3.29 and 2 at 3.51 Å) and 4 Ca at 3.99 Å", "In1 and In3": "2 In at 2.92 Å (102° apart) and 7 Ca at 3.27 to 3.51 Å", "In2": "2 Ge at 2.82 Å (106° apart) and 7 Ca (4 at 3.25, 2 at 3.28 and 1 at 3.32 Å)", "Ge": "2 In at 2.82 Å (106° apart) and 7 Ca (1 at 3.14, 4 at 3.25 and 2 at 3.28 Å)"}, "lowest_mixture_of_other_formulas": [{"formula": "Ca2Ge", "space_group": "Pnma", "share_of_atoms": 0.375, "formation_energy_eV_per_atom": -0.723, "structure_is_from": "the Materials Project"}, {"formula": "CaIn2", "space_group": "P6_3/mmc", "share_of_atoms": 0.375, "formation_energy_eV_per_atom": -0.594, "structure_is_from": "the Materials Project"}, {"formula": "CaIn", "space_group": "I4/mmm", "share_of_atoms": 0.25, "formation_energy_eV_per_atom": -0.586, "structure_is_from": "the Materials Project"}], "energy_above_that_mixture_meV_per_atom": 48}, "notes_on_the_results": {"notes": ["No lower state came from starting with parallel or opposed spins."]}, "run_times": {"relaxation_and_ground_state": ["The learned potential PET-MAD, first guess at the structure, which DFT may not use (8 atoms): 14 s on 4 vCPUs (AMD EPYC).", "r²SCAN single point, 6 runs (8 atoms): from 10 s (128 k-points, light settings) to 36 s (384 k-points) on 4 vCPUs (AMD EPYC), summing to 2.4 min.", "r²SCAN single point, 4 runs (16 atoms, 64 k-points, spin-polarised, light settings): 15 to 21 s each on 16 vCPUs (AMD EPYC), summing to 69 s.", "r²SCAN relaxation, 2 runs (8 atoms): 15 s (384 k-points, 5 steps) and 16 s (168 k-points, 7 steps) on 16 vCPUs (AMD EPYC).", "r²SCAN single point with band energies (8 atoms, 196 k-points, bands at 186 k-points): 10 s on 16 vCPUs (AMD EPYC).", "Together these used 40 vCPU-minutes."]}}